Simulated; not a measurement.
{"formula": "Ag2CdSiSe2S2", "space_group": "C2", "property": "barrier to an ion's migration", "of": {"ion": "Ag", "charge": 1, "mechanism": "vacancy", "path": "the easiest that leads in all three directions"}, "method": {"name": "r²SCAN in a supercell, on paths from nudged elastic bands in the learned potential PET-MAD", "program": "The DFT code, with UPET 0.3.1 and ASE 3.30 for the paths", "known_error": ""}, "notes": ["The barrier is the least energy, above the lowest form of one isolated vacancy, at which the hops that were found join into one network in three directions. The energy to make the vacancy, its binding to other defects, and zero-point motion are left out.", "The supercell has 48 atoms and repeats every 10.8 Å, with the crystal's lattice held. The vacancy is made by removing Ag⁺, against a uniform background charge, so no polaron goes with it.", "The potential's own figures and the size corrections come from structures that the learned potential PET-MAD relaxed and DFT didn't. The potential was trained on r²SCAN, and has no notion of charge.", "Each energy has its own size correction, for the strain between the defect and its periodic copies, which the potential finds in a cell of 288 atoms.", "The search follows a limited number of forms and hops, and can miss a lower path.", "Fixed settings of the search for hops, unless a run says otherwise: BFGS relaxes the defect's forms to 0.015 eV/Å or for 150 steps, whichever comes first. Each hop is first relaxed halfway along, in up to 5 of the roomiest ways past the atoms in between. Only hops that may bear on a barrier, and a few more, get a band, by one of those ways. Another way gets one only if its middle lies below that band's top, so a lower way can be missed. A band starts with 5 to 9 images between its ends, and has springs of 1 eV/Å² and the improved tangent. FIRE moves it to 0.3 eV/Å or for 25 steps, and then, with its top image climbing and looser limits for the others, to 0.04 eV/Å or for 80 steps. A band that passes a resting place is split there. A top image that hasn't settled is then moved on its own, by BFGS. A hop is given up if its ends relax to other places, if over 0.12 eV/Å is left on its top image, or if an atom jumps over 2.2 Å between images. In a larger cell BFGS relaxes each form and saddle to 0.01 eV/Å or for 110 steps, with a saddle kept from moving along its unstable mode, or along its band if none is found. It counts as lost there if its fastest atom's distance to one of its 4 nearest neighbours changes by over 0.3 Å. Any band still running 120 minutes into the search is stopped, and so is any relaxation at 180 minutes.", "Fixed settings of the denser bands in PET-MAD: up to 12 hops that still have no saddle, and may decide the easiest path or the barrier that was asked for, get such bands from two starts, and keep the lower. Those have 7 to 35 images between their ends, whatever number the run has set, and springs of 5 eV/Å². FIRE moves them whole for up to 250 steps, and only then do their top images climb, by BFGS. They are given up 220 minutes into the search, and in this potential the search's other two limits on time are 180 minutes longer than usual.", "Fixed settings of DFT's correction of a hop: it takes up to 10 quasi-Newton steps, which start from the potential's force constants and move no atom over 0.2 Å. They end once the next is predicted to change the energy by under 0.02 eV, or 0.06 after the last that is allowed, and that change is added. A saddle whose first forces reach 0.15 eV/Å (rms) is also tested by a step off it, if any step is left.", "The remaining notes are on the crystal's structure and ground state.", "r²SCAN puts Cu's and Ag's filled d levels too high, so such a compound's gap is typically 0.6 to 1.1 eV too narrow, and can close."], "structure": {"cell": {"a": 13.061, "b": 5.675, "c": 5.685, "beta": 115.06}, "sites": [["Ag", "4c", 0.2498, 0, 0.2875], ["Cd", "2a", 0, 0.5184, 0], ["Si", "2b", 0, 0.0255, 0.5], ["Se", "4c", 0.1207, 0.7959, 0.8344], ["S", "4c", 0.1065, 0.2337, 0.3819]], "relaxed_in": "r²SCAN", "starting_structure": "a calculated one from the Open Quantum Materials Database"}, "values": {"barrier_in_all_three_directions_eV": 1.06, "hops_calculated_in_DFT": [{"between": "two Ag sites", "length_Å": 5.93, "direction": "in the ac plane", "saddle_above_the_lowest_form_eV": 1.06}, {"between": "two Ag sites", "length_Å": 5.93, "direction": "in the ac plane", "saddle_above_the_lowest_form_eV": 1.08}], "neighbours_of_the_moving_ion": {"at_the_limiting_saddle": "2 S at 2.54 Å and 2 Se at 2.60 Å", "nearest_other_atom_there": "Cd at 2.86 Å", "nearest_S_there_had_they_not_moved": "2.40 Å", "nearest_S_when_it_is_on_its_lattice_site": "2 at 2.52 Å"}, "size_correction_in_the_barrier_eV": -0.05, "by_the_learned_potential_alone": {"barrier_in_all_three_directions_eV": 1.0, "energies_along_the_limiting_hop_without_size_correction_eV": [0.0, 0.16, 0.42, 0.74, 0.98, 1.06, 0.98, 0.69, 0.36, 0.1, 0.0], "limiting_hop_bows_by_Å": 0.1}}, "ground_state": {"method": "r²SCAN", "program": "dft", "energy_above_hull_meV_per_atom": 33, "magnetic_order": "none"}, "notes_on_the_results": {"notes": ["For the vacancy, DFT's energy is that of a structure which the potential relaxed and DFT didn't, since DFT's forces on it were already small. The path also needs 2 other kinds of hop, with lower saddles, which this calculation left to the potential. The search tries no hop longer than 6.3 Å, and the 1.06 eV hop is nearly that long, so it may have missed a lower path.", "On the potential's vacancy and saddle, r²SCAN found forces of 0.05 eV/Å (rms). Relaxing the saddle in r²SCAN moved atoms by up to 0.07 Å. That took 1 step for the saddle.", "Of 6 candidate hops, the potential has a finished band for each. With no correction for the cell's size, it has the limiting hop's top at 1.06 eV. The lowest hops that this calculation left to the potential are one of 3.72 Å in the bc plane, with its top at 0.48 eV; one of 4.33 Å in the bc plane, at 0.66 eV; one of 5.68 Å along b, at 1.05 eV.", "The easiest path, which crosses the crystal along b, takes 0.40 eV, by a calculation that rests partly on structures which only the potential relaxed.", "In the supercell the potential has 0.48 eV for the saddle that limits its own easiest path, and on the same structures, with no atom moved, a second potential, PET-OMat, has 0.48 eV."]}, "run_times": {"this_property": ["The learned potential PET-MAD, relaxations and nudged elastic bands for a vacancy's hops, then single points of the smaller cell in PET-OMat (47 atoms, at least 6 paths, minima and saddles relaxed again with 287 atoms): 2.5 min on 16 vCPUs (AMD EPYC).", "The learned potential PET-MAD, finite-difference Hessian to precondition DFT's steps, 3 runs (47 atoms): 32 to 35 s each on 4 vCPUs (AMD EPYC), summing to 1.7 min.", "r²SCAN single point, 5 runs (47 atoms, 1 k-point, charged cell): 19 to 23 s each on 4 vCPUs (AMD EPYC), summing to 1.8 min.", "Together these used 54 vCPU-minutes."]}}